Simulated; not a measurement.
{"series": "β-hydride elimination, as the reaction changes (crystal: GaAs; face: (001)-c(4×4)α; cover of the other sites: none; site: the two atoms of one dimer; other atom's group: nothing)", "what_changes": "the reaction", "about": "These values are gathered from the members' own records, and the series may have further members that aren't given here. A pair of members is compared in the methods that have both. The methods disagree on it if two put it in opposite orders, each by more than any stated margin, and it's otherwise too close to tell if one is within that margin. Signs are counted likewise. A percentage is null where the mean size is within the margin. Agreement between methods doesn't show that they're right.", "quantities": [{"quantity": "the barrier from the lowest earlier minimum on the surface to the saddle, in eV", "methods_and_checks": ["Plane-wave PAW DFT on slabs in the DFT code, with no zero-point terms. A learned potential proposed the structures, r²SCAN+rVV10 converged them, and any other method is a single point on those. Too few measurements were found to check this sort of step. Against 2 barriers to ethylene's leaving from ethyl groups on Si(001), with and without Ge, with zero-point terms added and the lowest of our mechanisms for each, r²SCAN+rVV10 was off by 0.06 eV on average (3% of their mean size), and too high in 1. On the same structures the error was 0.17 eV (9%) in HSE06-D3(BJ), 0.16 eV (8%) in rev-vdW-DF2, 0.59 eV (31%) in RPBE. Both references rest on desorption peaks with an assumed prefactor, and are uncertain by about 15%. RPBE has no dispersion term, so can put a state that dispersion binds, as it does a large adsorbed molecule, far too high. The methods' agreement is therefore also counted without it."], "members": [{"member": "C(CH₃)₃* → H* + CH₂C(CH₃)₂(g), at the two atoms of one dimer (Ga–C(CH₃)₃ and bare As)", "note": "Its own record lists a doubt.", "r²SCAN+rVV10": 1.79, "HSE06-D3(BJ)": 1.86, "rev-vdW-DF2": 1.72, "RPBE": 1.81}, {"member": "C₂H₅* → H* + C₂H₄(g), at the two atoms of one dimer (Ga–C₂H₅ and bare As)", "note": "Its own record lists a doubt. The program warned of one of its states in HSE06-D3(BJ).", "r²SCAN+rVV10": 1.67, "HSE06-D3(BJ)": 1.77, "rev-vdW-DF2": 1.61, "RPBE": 1.65}], "agreement": {"margin": 0.03, "all methods but RPBE": {"on_each_member's_sign": {"agree": 2, "disagree": 0}, "on_each_pair's_order": {"agree": 1, "disagree": 0}}, "all methods": {"on_each_member's_sign": {"agree": 2, "disagree": 0}, "on_each_pair's_order": {"agree": 1, "disagree": 0}}, "HSE06-D3(BJ) against r²SCAN+rVV10": {"on_each_member's_sign": {"agree": 2, "disagree": 0}, "on_each_pair's_order": {"agree": 1, "disagree": 0}, "mean_difference": 0.085, "mean_absolute_difference_as_percent_of_the_mean_size": 4.9, "mean_absolute_difference_in_changes_between_members_as_percent_of_their_mean_size": 25.0}, "rev-vdW-DF2 against r²SCAN+rVV10": {"on_each_member's_sign": {"agree": 2, "disagree": 0}, "on_each_pair's_order": {"agree": 1, "disagree": 0}, "mean_difference": -0.065, "mean_absolute_difference_as_percent_of_the_mean_size": 3.8, "mean_absolute_difference_in_changes_between_members_as_percent_of_their_mean_size": 8.3}, "RPBE against r²SCAN+rVV10": {"on_each_member's_sign": {"agree": 2, "disagree": 0}, "on_each_pair's_order": {"agree": 1, "disagree": 0}, "mean_difference": 0.0, "mean_absolute_difference_as_percent_of_the_mean_size": 1.2, "mean_absolute_difference_in_changes_between_members_as_percent_of_their_mean_size": 33.3}}}, {"quantity": "the largest rise on the whole way from the reactants to the products, any desorption included, in eV", "methods_and_checks": ["Plane-wave PAW DFT on slabs in the DFT code, with no zero-point terms. A learned potential proposed the structures, r²SCAN+rVV10 converged them, and any other method is a single point on those. Too few measurements were found to check this sort of step. Against 2 barriers to ethylene's leaving from ethyl groups on Si(001), with and without Ge, with zero-point terms added and the lowest of our mechanisms for each, r²SCAN+rVV10 was off by 0.06 eV on average (3% of their mean size), and too high in 1. On the same structures the error was 0.17 eV (9%) in HSE06-D3(BJ), 0.16 eV (8%) in rev-vdW-DF2, 0.59 eV (31%) in RPBE. Both references rest on desorption peaks with an assumed prefactor, and are uncertain by about 15%. RPBE has no dispersion term, so can put a state that dispersion binds, as it does a large adsorbed molecule, far too high. The methods' agreement is therefore also counted without it."], "members": [{"member": "C(CH₃)₃* → H* + CH₂C(CH₃)₂(g), at the two atoms of one dimer (Ga–C(CH₃)₃ and bare As)", "note": "Its own record lists a doubt.", "r²SCAN+rVV10": 1.79, "HSE06-D3(BJ)": 1.86, "rev-vdW-DF2": 1.72, "RPBE": 1.81}, {"member": "C₂H₅* → H* + C₂H₄(g), at the two atoms of one dimer (Ga–C₂H₅ and bare As)", "note": "Its own record lists a doubt. The program warned of one of its states in HSE06-D3(BJ).", "r²SCAN+rVV10": 1.84, "HSE06-D3(BJ)": 1.85, "rev-vdW-DF2": 1.73, "RPBE": 1.65}], "agreement": {"margin": 0.03, "all methods but RPBE": {"on_each_member's_sign": {"agree": 2, "disagree": 0}, "on_each_pair's_order": {"agree": 0, "disagree": 0, "too_close_to_tell": 1}}, "all methods": {"on_each_member's_sign": {"agree": 2, "disagree": 0}, "on_each_pair's_order": {"agree": 0, "disagree": 1}}, "HSE06-D3(BJ) against r²SCAN+rVV10": {"on_each_member's_sign": {"agree": 2, "disagree": 0}, "on_each_pair's_order": {"agree": 0, "disagree": 0, "too_close_to_tell": 1}, "mean_difference": 0.04, "mean_absolute_difference_as_percent_of_the_mean_size": 2.2, "mean_absolute_difference_in_changes_between_members_as_percent_of_their_mean_size": 120.0}, "rev-vdW-DF2 against r²SCAN+rVV10": {"on_each_member's_sign": {"agree": 2, "disagree": 0}, "on_each_pair's_order": {"agree": 0, "disagree": 0, "too_close_to_tell": 1}, "mean_difference": -0.09, "mean_absolute_difference_as_percent_of_the_mean_size": 5.0, "mean_absolute_difference_in_changes_between_members_as_percent_of_their_mean_size": 80.0}, "RPBE against r²SCAN+rVV10": {"on_each_member's_sign": {"agree": 2, "disagree": 0}, "on_each_pair's_order": {"agree": 0, "disagree": 1}, "mean_difference": -0.085, "mean_absolute_difference_as_percent_of_the_mean_size": 5.8, "mean_absolute_difference_in_changes_between_members_as_percent_of_their_mean_size": 420.0}}}, {"quantity": "the reaction energy, in eV", "methods_and_checks": ["Plane-wave PAW DFT on slabs in the DFT code, with no zero-point terms. A learned potential proposed the structures, r²SCAN+rVV10 converged them, and any other method is a single point on those. Too few measurements were found to check this sort of step. Against 2 barriers to ethylene's leaving from ethyl groups on Si(001), with and without Ge, with zero-point terms added and the lowest of our mechanisms for each, r²SCAN+rVV10 was off by 0.06 eV on average (3% of their mean size), and too high in 1. On the same structures the error was 0.17 eV (9%) in HSE06-D3(BJ), 0.16 eV (8%) in rev-vdW-DF2, 0.59 eV (31%) in RPBE. Both references rest on desorption peaks with an assumed prefactor, and are uncertain by about 15%. RPBE has no dispersion term, so can put a state that dispersion binds, as it does a large adsorbed molecule, far too high. The methods' agreement is therefore also counted without it."], "members": [{"member": "C(CH₃)₃* → H* + CH₂C(CH₃)₂(g), at the two atoms of one dimer (Ga–C(CH₃)₃ and bare As)", "note": "Its own record lists a doubt. The program warned of one of its states in HSE06-D3(BJ).", "r²SCAN+rVV10": 1.43, "HSE06-D3(BJ)": 1.55, "rev-vdW-DF2": 1.31, "RPBE": 0.62}, {"member": "C₂H₅* → H* + C₂H₄(g), at the two atoms of one dimer (Ga–C₂H₅ and bare As)", "note": "Its own record lists a doubt. The program warned of one of its states in HSE06-D3(BJ).", "r²SCAN+rVV10": 1.58, "HSE06-D3(BJ)": 1.69, "rev-vdW-DF2": 1.44, "RPBE": 1.07}], "agreement": {"margin": 0.03, "all methods but RPBE": {"on_each_member's_sign": {"agree": 2, "disagree": 0}, "on_each_pair's_order": {"agree": 1, "disagree": 0}}, "all methods": {"on_each_member's_sign": {"agree": 2, "disagree": 0}, "on_each_pair's_order": {"agree": 1, "disagree": 0}}, "HSE06-D3(BJ) against r²SCAN+rVV10": {"on_each_member's_sign": {"agree": 2, "disagree": 0}, "on_each_pair's_order": {"agree": 1, "disagree": 0}, "mean_difference": 0.115, "mean_absolute_difference_as_percent_of_the_mean_size": 7.6, "mean_absolute_difference_in_changes_between_members_as_percent_of_their_mean_size": 6.7}, "rev-vdW-DF2 against r²SCAN+rVV10": {"on_each_member's_sign": {"agree": 2, "disagree": 0}, "on_each_pair's_order": {"agree": 1, "disagree": 0}, "mean_difference": -0.13, "mean_absolute_difference_as_percent_of_the_mean_size": 8.6, "mean_absolute_difference_in_changes_between_members_as_percent_of_their_mean_size": 13.3}, "RPBE against r²SCAN+rVV10": {"on_each_member's_sign": {"agree": 2, "disagree": 0}, "on_each_pair's_order": {"agree": 1, "disagree": 0}, "mean_difference": -0.66, "mean_absolute_difference_as_percent_of_the_mean_size": 43.9, "mean_absolute_difference_in_changes_between_members_as_percent_of_their_mean_size": 200.0}}}]}